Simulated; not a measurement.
{"formula": "SrTiN2", "space_group": "P4/nmm", "property": "point defect", "of": {"defect": "interstitial Ti"}, "method": {"name": "HSE06 supercell at one k-point, with the atoms held where r²SCAN left them after a search in PBEsol, and corrected for its size", "program": "VASP 6.6.1, with our DFT code for the band gap and the permittivities, and pydefect 0.10.1 for the correction", "known_error": "This sort of defect wasn't checked systematically, but donors' levels deeper than 0.1 eV were 0.3 eV from measured ones on average, and anion vacancies' 0.5 eV."}, "notes": ["Charges from +4 to +2 were calculated, in a supercell of 64 atoms whose images lie 10.9 Å apart. There, at one mean-value k-point, away from Γ, VASP relaxed ten defect structures with PBEsol, and then, with r²SCAN, the best at each charge that the defect held. A relaxation stops, often at its first step in the second functional, once it is predicted to gain under 4 meV more in the first or 8 meV in the second, and that gain is counted. One that runs out of steps may have up to 50 meV left. The size correction (after Kumagai and Oba) uses a static permittivity of 19 to 28 by axis.", "Each charge's spin was chosen at a k-point that splits degenerate levels, and in PBEsol unless another came close there, so a higher one may be the true one. Only its likeliest places were calculated, so a lower one may have been missed. Only the nearest neighbours are listed, so longer bonds may be left out.", "A shallow level's depth isn't the hybrid's own, since the model takes its mass and permittivity from the study in r²SCAN.", "The remaining notes are on the crystal's structure and ground state.", "The gap in r²SCAN is typically 20 to 30% too narrow, by our tests."], "caution": "Some of these results are doubtful; see the notes after them.", "values": {"host_band_gap_eV": 1.96, "stable_charges": [4, 3, 2, 1, 0], "further_charges_may_be_stable": true, "transition_levels": [{"charges": "+4/+3", "above_valence_band_eV": 1.85, "below_conduction_band_eV": 0.11, "kind": "shallow donor"}, {"charges": "+3/+2", "above_valence_band_eV": 1.89, "below_conduction_band_eV": 0.06, "kind": "shallow donor"}, {"charges": "+2/+1", "above_valence_band_eV": 1.93, "below_conduction_band_eV": 0.03, "kind": "shallow donor"}, {"charges": "+1/0", "above_valence_band_eV": 1.96, "below_conduction_band_eV": 0.0, "kind": "shallow donor"}]}, "structure": {"origin_choice": 2, "cell": {"a": 3.879, "c": 7.706}, "sites": [["Sr", "2c", 0.25, 0.25, 0.3382], ["Ti", "2c", 0.25, 0.25, 0.9133], ["N", "2a", 0.75, 0.25, 0], ["N", "2c", 0.25, 0.25, 0.6765]], "relaxed_in": "r²SCAN", "starting_structure": "a calculated one from the Materials Project"}, "ground_state": {"method": "r²SCAN", "program": "our DFT code", "energy_above_hull_meV_per_atom": 0, "magnetic_order": "none"}, "notes_on_the_results": {"notes": ["VASP then ran HSE06 on two of the defect's structures and on the perfect cell, with the atoms held. Those are the states that were stable in r²SCAN or might become so, with any other spin that lay lowest in PBEsol but that neither of the two could hold, and the hybrid hasn't tested any other charge. The valence-band top is the perfect cell's highest level, moved by r²SCAN's step from its k-point to the true top, and the gap of 2.0 eV is HSE06's by our DFT code.", "As the Fermi level rises through the gap, the defect's charge goes from +4 to +3, then +2, then +1, then 0. (+4/+3) is shallow: no deeper state of its electron was found, and a hydrogen-like model with a calculated band mass of 0.32 free-electron masses binds it by roughly 0.11 eV. (+3/+2) is shallow: no deeper state of its electron was found, and a hydrogen-like model with a calculated band mass of 0.32 free-electron masses binds it by roughly 0.064 eV. (+2/+1) is shallow: no supercell had that charge, and a hydrogen-like model with a calculated band mass of 0.32 free-electron masses binds it by roughly 0.029 eV. (+1/0) is shallow: no supercell had that charge, and a hydrogen-like model with a calculated band mass of 0.32 free-electron masses binds it by under 0.01 eV. No negative state was found to be stable in the gap.", "Counting from the valence-band top, the study from r²SCAN's energies, in the same gap, has (+4/+3) shallow, about 0.11 eV from the conduction-band bottom by a hydrogen-like model; (+3/+2) shallow, about 0.064 eV from the conduction-band bottom by a hydrogen-like model; (+2/+1) shallow, about 0.029 eV from the conduction-band bottom by a hydrogen-like model; (+1/0) shallow, under 0.01 eV from the conduction-band bottom by a hydrogen-like model.", "At a charge of +4, it has 4 N at 1.96 Å.", "Where Ti has a partly filled d or f shell, its levels are less sure, since its structures and spins come from semilocal functionals, and a hybrid too can misplace such a shell. No run was made at a charge of +1 and 0, so a deeper state there isn't ruled out. No run was made at a negative charge, since the search stops where PBEsol shows no level of the defect's own for more electrons, so such a state isn't ruled out."]}, "run_times": {"this_property": ["Our DFT code, r²SCAN single point (8 atoms, 72 k-points): 4 s on 4 vCPUs (AMD EPYC).", "Our DFT code, HSE06 single point with band energies (8 atoms, 128 k-points, bands at 4 k-points): 36 s on 16 vCPUs (Intel Xeon).", "Our DFT code, r²SCAN single point with band energies (8 atoms, 216 k-points, bands at 4 k-points): 6 s on 4 vCPUs (Intel Xeon 6975P-C).", "Our DFT code, r²SCAN DFPT Γ-point phonons, permittivity and Born charges with their ground state (8 atoms, 192 k-points, further k-points of its own for the field's response): 53 s on 4 vCPUs (Intel Xeon 6975P-C).", "pydefect, finite-size charge corrections, 16 runs: 2 to 4 s each on 4 vCPUs (AMD EPYC), summing to 38 s.", "Its runs, timed or not, include those on the perfect crystal, and the semilocal search for the defect's structures."]}}